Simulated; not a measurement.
{"formula": "Rb2Cr2TiSe6", "space_group": "C2/m", "property": "magnetic ground state among collinear orders", "method": {"name": "r²SCAN+rVV10", "program": "dft", "known_error": "On insulators without a U in our tests, it told rightly whether a magnet has a net moment or is an antiferromagnet in 124 of 135, missed measured ordered moments by 0.4 μB on average, and gave an order to 9 of 22 that really have none. Its competing phases and elements may have used any of our builds. Put on one zero, their energies agreed within 0.13 meV per atom in nine of ten, but about one magnetic run in fifty ended in another state."}, "notes": ["The moments are spins alone, and a site's is that within a sphere whose radius is about 0.4 of its atom's shortest bond.", "A label such as Se1 counts that element's sites, in the structure's order.", "Without a U, the gap in r²SCAN+rVV10 of a compound with moments on an open d shell can be several times too narrow."], "caution": "Some of these results are doubtful; see the notes after them.", "structure": {"cell": {"a": 6.401, "b": 11.102, "c": 8.275, "beta": 104.8}, "sites": [["Rb", "4g", 0, 0.1656, 0], ["Cr", "4h", 0, 0.3325, 0.5], ["Ti", "2c", 0, 0, 0.5], ["Se", "4i", 0.2802, 0, 0.3234], ["Se", "8j", 0.2275, 0.1663, 0.6764]], "relaxed_in": "r²SCAN+rVV10", "starting_structure": "a calculated one from the Alexandria database"}, "values": {"magnetic_order": "ferromagnetic", "kind_of_order_is_decided_in_this_method": false, "net_moment_μB_per_formula_unit": 6.0, "magnetisation_T": 0.25, "site_moments_μB": {"Cr": 2.91, "Ti": 0.09, "Se1": -0.06, "Se2": -0.06}, "list_of_orders": [{"order": "spins opposed in none of the Cr–Cr pairs at 3.69 Å, none at 3.72 Å and all at 8.28 Å", "energy_meV_per_magnetic_atom": 0.0}, {"order": "parallel spins", "energy_meV_per_magnetic_atom": 0}, {"order": "spins opposed in half of the Cr–Cr pairs at 3.69 Å, none at 3.72 Å and none at 8.28 Å", "energy_meV_per_magnetic_atom": 6.0}, {"order": "spins opposed in half of the Cr–Cr pairs at 3.69 Å, none at 3.72 Å and all at 8.28 Å", "energy_meV_per_magnetic_atom": 6.0}, {"order": "spins opposed in all of the Cr–Cr pairs at 3.69 Å, none at 3.72 Å and all at 8.28 Å", "energy_meV_per_magnetic_atom": 24}]}, "ground_state": {"method": "r²SCAN+rVV10", "program": "dft", "energy_above_hull_meV_per_atom": 14}, "notes_on_the_results": {"notes": ["By their coarse meshes of k-points, the list's energies can be several meV off.", "The magnetic order is undecided, since the lowest states are too close to rank with confidence. One of them has opposed spins and no net moment, and the values are for another.", "This is the lowest state found from 14 collinear starts. The list's distances and energies, per Cr, are from rougher runs with fewer k-points, on the structure relaxed from parallel spins. With the full k-points, and relaxed only where that promised a gain, the best other state lies within 0.1 meV per Cr of it. The list leaves out further states, from +7.5 up."]}}